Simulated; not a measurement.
{"formula": "Sr2CaMgSe4", "space_group": "P2/m", "property": "spin–orbit splittings at the band edges", "method": {"name": "r²SCAN with spin–orbit coupling", "program": "dft", "known_error": "In our tests on 11 semiconductors with no atom heavier than tellurium, r²SCAN's split-off energies were typically 5% under the measured ones (in Carrier and Wei, arXiv:cond-mat/0403409), while its gaps are usually too narrow, and its spin splittings have had only one test against measurement (Sakano et al., arXiv:1205.3005)."}, "notes": ["The bands, and so the gap, were made self-consistent with spin–orbit coupling, with no atom moved.", "The crystal has an inversion, which with time reversal keeps every level twofold, so no band's spins are split.", "Coordinates of k are in the reciprocal axes of the conventional cell.", "The remaining notes are on the crystal's structure and ground state.", "The gap in r²SCAN+rVV10 is typically 20 to 30% too narrow, by our tests."], "values": {"r²SCAN_gap_without_the_coupling_eV": 2.61, "r²SCAN_gap_with_the_coupling_eV": 2.5, "valence_top_at": "Γ", "conduction_bottom_at": "zone-boundary point k = (0.5, 0.5, −0.5)", "valence_split_off_energy_eV": 0.4, "valence_spin_splitting_meV": 0, "valence_spin_splitting_coefficient_α_eV_Å": 0, "conduction_spin_splitting_meV": 0, "conduction_spin_splitting_coefficient_α_eV_Å": 0}, "structure": {"cell": {"a": 7.32, "b": 4.219, "c": 7.316, "beta": 109.53}, "sites": [["Sr", "1a", 0, 0, 0], ["Sr", "1f", 0, 0.5, 0.5], ["Ca", "1e", 0.5, 0.5, 0], ["Mg", "1g", 0.5, 0, 0.5], ["Se", "2m", 0.2692, 0, 0.7489], ["Se", "2n", 0.2759, 0.5, 0.2671]], "relaxed_in": "r²SCAN+rVV10", "starting_structure": "a calculated one from the Alexandria database"}, "ground_state": {"method": "r²SCAN+rVV10", "program": "dft", "energy_above_hull_meV_per_atom": 49, "magnetic_order": "none"}, "notes_on_the_results": {"notes": ["Without the coupling, the valence edge at Γ has three levels within 75 meV. With it, the second pair of levels there lies 53 meV lower than the first, and the third 429 meV lower. That fits one threefold level which the crystal field has split, with a split-off energy of 398 meV, though the levels' orbitals weren't examined.", "Without the coupling, the conduction edge isn't a threefold level that lies clear of the other bands, so it gets no split-off energy."]}, "run_times": {"this_property": ["r²SCAN single point, 2 runs (8 atoms): 10 s (48 k-points) and 21 s (200 k-points) on 4 vCPUs (AMD EPYC).", "r²SCAN single point with band energies, 2 runs (8 atoms, 48 k-points): 12 s (bands at 10 k-points) and 26 s (bands at 114 k-points) on 4 vCPUs (AMD EPYC).", "r²SCAN+SOC single point with band energies (8 atoms, 48 k-points, with a search for the band edges over many further k-points): 12 s on 16 vCPUs (AMD EPYC).", "Together these used 7.8 vCPU-minutes."]}}